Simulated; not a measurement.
{"formula": "AgGaTe2", "space_group": "I-42d", "property": "the electronic and static permittivities, Born charges and optical vibrations at Γ", "method": {"name": "the dielectric response, starting from the crystal as relaxed in r²SCAN", "program": "our DFT code", "as_run": ["Our DFT code calculated the response to a field and the vibrations at Γ by perturbation theory in r²SCAN, for the relaxed crystal. The k-mesh may be coarse for the vibrations. It wasn't refined further, since a small error in their forces would change the static permittivity by under 4%."], "in_general": "Perturbation theory gives the electronic permittivity and, except in most magnets, the Born charges. Where it can't take the ground state's functional, another stands in. Harmonic vibrations give the ions' part. Against measurements, r²SCAN's electronic permittivity was typically 5% off (HSE06's 2%), at worst 31% high or 66% low, and the top frequency 3%. Across 120 crystals, r²SCAN's static permittivity was typically 4% off below 20, and 21% above. Our DFT code gives the electrons' response and force constants. A repeat uses VASP. Our own scripts take slopes where runs give only forces or Berry phases, impose symmetry and sum rules, find the modes, and apply Gonze and Lee's formulas.", "caveats": ["In our tests r²SCAN's ε∞ was 7% above measurement in GaAs, but 29% in Cu₂O, whose band edge has d states."]}, "notes": ["Our DFT code calculated the response to a field and the vibrations at Γ by perturbation theory in r²SCAN, for the relaxed crystal. The k-mesh may be coarse for the vibrations. It wasn't refined further, since a small error in their forces would change the static permittivity by under 4%."], "caution": "Some of these results are doubtful; see the notes after them.", "values": {"electronic_permittivity": null, "static_permittivity": null, "refractive_index": null, "birefringence": null, "lowest_optical_vibration_at_Γ_in_cm⁻¹": null, "highest_vibration_at_Γ_without_the_longitudinal_shift_in_cm⁻¹": null, "highest_vibration_at_Γ_with_the_longitudinal_shift_in_cm⁻¹": null}, "structure": {"cell": {"a": 6.365, "c": 12.123}, "sites": [["Ag", "4a", 0, 0, 0], ["Ga", "4b", 0, 0, 0.5], ["Te", "8d", 0.2694, 0.25, 0.125]], "relaxed_in": "r²SCAN", "starting_structure": "a measured one from the Crystallography Open Database"}, "notes_on_the_results": {"notes": ["This tool's values are printed only as calculated, and are too unsure to count as results. The response to a field didn't converge with the k-points. Our DFT code puts the error of ε∞ at 2.2.", "Electronic permittivity ε∞, with the ions held: 9.95 in the plane of a and b and 10.25 along c, with a mean of 10.05. Well below the gap and above the vibrations, the mean gives a refractive index of 3.170, and the birefringence is 0.047, with the higher index for a field along c. In r²SCAN, whose gaps are usually too narrow, the least direct gap is only 0.74 eV, so the index and the figures that follow from it may be too large. In our tests r²SCAN's ε∞ was 7% above measurement in GaAs, but 29% in Cu₂O, whose band edge has d states.", "Born charges in e, as means over directions: Ag +1.13, Ga +2.62, Te −1.88 (principal values −2.63, −1.63 and −1.37).", "Static permittivity, with the ions free and the cell held: 12.1 in the plane of a and b and 12.7 along c, with a mean of 12.3. Of the 2.26 that the ions add to the mean, 0.57 comes from the vibration at 201 cm⁻¹ (kinetic energy 76% Ga and 24% Te), 0.52 from that at 193 cm⁻¹ (56% Ga and 44% Te) and 0.42 from that at 192 cm⁻¹ (60% Ga and 40% Te). The lowest vibration that adds 0.1 or more is at 111 cm⁻¹ (58% Ag, 29% Te and 12% Ga), and adds 0.22. The polar vibrations' mean frequency, weighted by what each adds and taken over inverse squares, is 161 cm⁻¹. That leaves out those under 111 cm⁻¹, which together add only 0.07.", "Optical vibrations at Γ, without the longitudinal shift, in cm⁻¹: 30* (×2), 53*, 57, 67* (×2), 111* (×2), 121, 126, 127, 130*, 133* (×2), 140, 192* (×2), 193*, 199, 201* (×2). Those marked * are infrared-active. The lowest one's kinetic energy is 55% Ag and 41% Te, and the highest one's 76% Ga and 24% Te. With the field that a long polar wave brings, the highest frequency in any direction is 213 cm⁻¹."], "on_the_method": {"caveats": ["This tool's values are printed only as calculated, and are too unsure to count as results.", "In r²SCAN, whose gaps are usually too narrow, the least direct gap is only 0.74 eV, so the index and the figures that follow from it may be too large."]}}, "run_times": {"this_calculation": ["Our DFT code, r²SCAN DFPT Γ-point phonons, permittivity and Born charges with their ground state (8 atoms, 147 k-points, 320-point k-mesh for the field's response in a reduced basis): 7.7 min on 16 vCPUs (Intel Xeon).", "Our DFT code, r²SCAN DFPT permittivity and Born charges with their ground state (8 atoms, 600 k-points, 720-point k-mesh for the field's response in a reduced basis): 7.8 min on 16 vCPUs (AMD EPYC).", "Together these used 4.1 vCPU-hours."]}}